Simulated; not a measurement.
{"formula": "C18H16Cl4N2O2", "space_group": "P-1", "property": "orbital make-up of the electronic states", "method": {"name": "r²SCAN+rVV10, with Löwdin's projections of the states", "program": "our DFT code", "known_error": "In our tests on 61 crystals, our DFT code and VASP agreed within 0.05 eV on a centre and 1 point on a share nine times in ten, but another choice of orbitals often changes a share by 10 to 60% of itself, and typically moves a centre by 0.1 eV, or by 0.3 for an early metal's d and 0.7 for a metal's p."}, "notes": ["Our DFT code projects the states on free atoms' orbitals, made orthogonal by Löwdin's method, and our own script averages over energy, so counts and shares are approximate.", "A shell's centre is the mean energy of the middle 80% of its filled states, over all its element's atoms, and its marks are the means around their 10% and 90% points. Its count includes its share of the bonds, so a formally empty shell has one too.", "Energies are from the valence-band top, and states are counted down to −12 eV. A shell may have gaps between its marks, so its centre is a mean and needn't be a level. Weight in a distant band can pull a mark far out, and the centre too.", "The shares of the highest filled and the lowest empty state are means over any states that are degenerate with them. Those within 0.3 eV can differ, since a flatter band nearby can outweigh that state.", "The rest of the states lies in shells that aren't named, such as most elements' outer s, or in no orbital, as between the atoms."], "caution": "Some of these results are doubtful; see the notes after them.", "structure": {"cell": {"a": 7.751, "b": 7.927, "c": 8.177, "alpha": 64.52, "beta": 81.97, "gamma": 73.97}, "sites": [["C", "2i", 0.0019, 0.4193, 0.2428], ["C", "2i", 0.042, 0.2371, 0.7263], ["C", "2i", 0.1145, 0.6982, 0.1861], ["C", "2i", 0.1369, 0.5206, 0.1716], ["C", "2i", 0.1501, 0.5105, 0.6743], ["C", "2i", 0.1737, 0.3386, 0.6568], ["C", "2i", 0.2995, 0.4399, 0.09], ["C", "2i", 0.3258, 0.2481, 0.0837], ["C", "2i", 0.414, 0.0839, 0.2563], ["H", "2i", 0.0171, 0.2841, 0.234], ["H", "2i", 0.198, 0.226, 0.0661], ["H", "2i", 0.292, 0.2851, 0.5893], ["H", "2i", 0.3364, 0.724, 0.07], ["H", "2i", 0.3308, 0.0822, 0.3763], ["H", "2i", 0.4088, 0.2465, 0.965], ["H", "2i", 0.4285, 0.9463, 0.2493], ["H", "2i", 0.4541, 0.9012, 0.7278], ["O", "2i", 0.2355, 0.8023, 0.1221], ["N", "2i", 0.4218, 0.5393, 0.0337], ["Cl", "2i", 0.0674, 0.028, 0.6982], ["Cl", "2i", 0.3148, 0.6386, 0.5892]], "relaxed_in": "r²SCAN+rVV10", "starting_structure": "a measured one from the Crystallography Open Database"}, "values": {"filled_shells": {"C 2p": {"electrons_per_atom": 2.7, "centre_eV": -5.35, "lower_mark_eV": -9.5, "upper_mark_eV": -1.6}, "H 1s": {"electrons_per_atom": 0.7, "centre_eV": -5.82, "lower_mark_eV": -10.6, "upper_mark_eV": -3.3}, "O 2p": {"electrons_per_atom": 4.6, "centre_eV": -5.04, "lower_mark_eV": -9.3, "upper_mark_eV": -1.3}, "N 2p": {"electrons_per_atom": 3.3, "centre_eV": -4.59, "lower_mark_eV": -9.2, "upper_mark_eV": -0.8}, "Cl 3p": {"electrons_per_atom": 5.1, "centre_eV": -3.52, "lower_mark_eV": -6.9, "upper_mark_eV": -1.7}}, "shares_within_0.3_eV_of_the_valence_band_top_percent": {"C 2p": 58, "O 2p": 19, "Cl 3p": 14, "N 2p": 7, "the rest": 1}, "shares_within_0.3_eV_of_the_conduction_band_bottom_percent": {"C 2p": 79, "N 2p": 11, "O 2p": 4, "H 1s": 2, "Cl 3p": 1, "the rest": 3}, "shares_of_the_highest_filled_state_percent": {"C 2p": 57, "O 2p": 19, "Cl 3p": 11, "N 2p": 11, "the rest": 1}, "shares_of_the_lowest_empty_state_percent": {"C 2p": 78, "N 2p": 11, "O 2p": 4, "H 1s": 2, "Cl 3p": 1, "the rest": 4}}, "ground_state": {"method": "r²SCAN+rVV10", "program": "our DFT code", "energy_above_hull_meV_per_atom": 294, "magnetic_order": "none"}, "notes_on_the_results": {"notes": ["What a shell has below the lowest energy that is counted, as in the 2s bands of N, O and F, is left out, so its count can be short. That limit may run through a band here, so the marks and centres of H 1s may depend on it.", "The remaining notes are on the crystal's structure and ground state.", "Its volume ends 6% smaller than in the measured structure from which it began. The calculation leaves out thermal and zero-point expansion.", "In our tests on crystals of molecules, so narrow a gap in r²SCAN+rVV10 was typically 25 to 40% narrower than HSE06's, which may itself be too narrow."]}, "run_times": {"this_property": ["Our DFT code, r²SCAN+rVV10 single point with density of states (42 atoms, 4×4×4 k-mesh, 8×8×8 k-mesh for the density of states): 1.9 min on 16 vCPUs (AMD EPYC)."]}}